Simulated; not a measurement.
{"formula": "Mg2Pd2Ga3", "space_group": "C2/m", "property": "relaxed structure and formation energy", "method": {"name": "r²SCAN", "program": "dft", "known_error": "On alloys and other crystals with few anions or none in our tests, it missed measured formation enthalpies by 0.05 eV per atom and volumes by 1.5% on average. Its competing phases and elements may have used one too. Put on one zero, their energies agreed within 0.13 meV per atom in nine of ten, but about one magnetic run in fifty ended in another state."}, "notes": ["A learned potential took the relaxation's first steps, and DFT finished it. No distortion of lower symmetry was looked for, except any that an order of spins or orbitals brings, so the crystal may be unstable against one.", "The hull is built from a list of measured and predicted phases of these elements, in the same method. Most of those were relaxed by a learned potential and then loosely by DFT, which in a few left the potential's cell as it was.", "In our tests the cohesive energies of 22 transition metals missed by 0.4 eV per atom on average, and a compound carries its elements' errors in proportion.", "The states at the Fermi level are averaged over about 0.1 eV.", "A label such as Ga1 counts that element's sites, in the structure's order.", "Our list of phases has no other structure of this formula, so none was compared."], "values": {"formation_energy_eV_per_atom": -0.54, "energy_above_hull_meV_per_atom": 0, "cohesive_energy_eV_per_atom": 3.42, "band_gap_eV": 0.0, "states_at_fermi_level_per_eV_per_atom": 0.25, "unenhanced_sommerfeld_coefficient_mJ_per_K2_per_mol_of_atoms": 0.6, "density_g_per_cm3": 6.58, "volume_Å3_per_atom": 16.96, "magnetic_order": "none", "dimensions_of_bonding": 3, "is_polar": false, "nearest_neighbours_Å": {"Pd–Ga": 2.52, "Mg–Pd": 2.69}, "neighbours": {"Mg": "4 Pd (1 at 2.69, 2 at 2.84 and 1 at 2.85 Å), 8 Ga at 2.97 to 3.30 Å and 2 Mg at 3.41 Å", "Pd": "5 Ga (2 at 2.52, 1 at 2.55 and 2 at 2.66 Å), 4 Mg (1 at 2.69, 2 at 2.84 and 1 at 2.85 Å) and 1 Pd at 2.92 Å", "Ga1": "4 Pd at 2.52 Å, 2 Ga at 2.84 Å and 6 Mg (2 at 3.00 and 4 at 3.12 Å)", "Ga2": "3 Pd (1 at 2.55 and 2 at 2.66 Å), 4 Ga (1 at 2.69, 1 at 2.84 and 2 at 2.93 Å) and 5 Mg (2 at 2.97, 1 at 2.99 and 2 at 3.30 Å)"}, "lowest_mixture_of_other_formulas": [{"formula": "MgPdGa2", "space_group": "Cmcm", "share_of_atoms": 0.571, "formation_energy_eV_per_atom": -0.476, "structure_is_from": "OQMD"}, {"formula": "MgPdGa", "space_group": "Pnma", "share_of_atoms": 0.429, "formation_energy_eV_per_atom": -0.594, "structure_is_by_analogy": true}], "energy_above_that_mixture_meV_per_atom": -14}, "structure": {"cell": {"a": 9.308, "b": 4.095, "c": 6.669, "beta": 110.9}, "sites": [["Mg", "4i", 0.3441, 0, 0.2103], ["Pd", "4i", 0.369, 0, 0.7973], ["Ga", "2a", 0, 0, 0], ["Ga", "4i", 0.1304, 0, 0.4559]], "relaxed_in": "r²SCAN", "before_relaxation": {"source": "a calculated one from the Alexandria database", "space_group": "C2/m", "cell": {"a": 9.441, "b": 4.126, "c": 6.694, "beta": 110.34}, "sites": [["Mg", "4i", 0.3434, 0, 0.2084], ["Pd", "4i", 0.368, 0, 0.7977], ["Ga", "2a", 0, 0, 0], ["Ga", "4i", 0.1298, 0, 0.4573]]}}, "notes_on_the_results": {"notes": ["The formation energy is relative to hcp Mg, fcc Pd (ferromagnetic in r²SCAN, unlike the real metal; the moments lower it by about 10 meV per atom) and α-Ga.", "The relaxed crystal is itself among the listed phases, one from Alexandria.", "No moments survive from a start with parallel spins."]}, "run_times": {"relaxation_and_ground_state": ["The learned potential PET-MAD, first guess at the structure, which DFT may not use (7 atoms): 16 s on 4 vCPUs (AMD EPYC).", "r²SCAN single point, 3 runs (7 atoms): from 9 s (288 k-points, light settings) to 14 s (288 k-points, spin-polarised, light settings) on 4 vCPUs (AMD EPYC), summing to 33 s.", "r²SCAN single point (7 atoms, 800 k-points): 9 s on 16 vCPUs (AMD EPYC).", "r²SCAN relaxation, 2 runs (7 atoms): 13 s (324 k-points, 6 steps) and 24 s (800 k-points, 4 steps) on 16 vCPUs (AMD EPYC).", "r²SCAN single point with band energies (7 atoms, 400 k-points, bands at 546 k-points): 12 s on 16 vCPUs (AMD EPYC).", "Together these used 19 vCPU-minutes."]}}